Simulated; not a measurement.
{"formula": "La4AgAl3", "space_group": "P4/mmm", "property": "orbital make-up of the electronic states", "method": {"name": "r²SCAN, with Löwdin's projections of the states", "program": "our DFT code", "known_error": "In our tests on 61 crystals, our DFT code and VASP agreed within 0.05 eV on a centre and 1 point on a share nine times in ten, but another choice of orbitals often changes a share by 10 to 60% of itself, and typically moves a centre by 0.1 eV, or by 0.3 for an early metal's d and 0.7 for a metal's p."}, "notes": ["Our DFT code projects the states on free atoms' orbitals, made orthogonal by Löwdin's method, and our own script averages over energy, so counts and shares are approximate.", "A shell's centre is the mean energy of the middle 80% of its filled states, over all its element's atoms, and its marks are the means around their 10% and 90% points. Its count includes its share of the bonds, so a formally empty shell has one too.", "Energies are from the Fermi level, and states are counted down to −12 eV, or −17 for La 5d and Al 3p. A shell may have gaps between its marks, so its centre is a mean and needn't be a level. Weight in a distant band can pull a mark far out, and the centre too.", "Densities of states are of both spins, and are converged to about 5%, except beside narrow peaks and in dips. Those at the Fermi level are averaged over about 0.1 eV, so beside a steep edge they take in its tail.", "The rest of the states lies in shells that aren't named, such as most elements' outer s, or in no orbital, as between the atoms. Most metals' empty p shells aren't projected on, so their neighbours' counts and shares take in part of that weight.", "The d shell of La is wide enough to take in part of the neighbours' states, so its weight in the filled states and at the Fermi level can be too high.", "The f shell of La is empty in the free atom, so its count is mixed in from other states, and its weight in the filled states and at the Fermi level depends much on the projection."], "values": {"filled_shells": {"La 5d": {"electrons_per_atom": 2.3, "centre_eV": -1.71, "lower_mark_eV": -4.8, "upper_mark_eV": -0.2}, "La 4f": {"electrons_per_atom": 0.1, "centre_eV": -1.02, "lower_mark_eV": -3.7, "upper_mark_eV": -0.2}, "Ag 4d": {"electrons_per_atom": 9.8, "centre_eV": -4.92, "lower_mark_eV": -5.2, "upper_mark_eV": -4.6}, "Al 3p": {"electrons_per_atom": 1.9, "centre_eV": -1.38, "lower_mark_eV": -3.5, "upper_mark_eV": -0.3}}, "states_at_the_fermi_level_per_eV_per_atom": 0.55, "mean_states_per_eV_per_atom_in_ranges_from_the_fermi_level": {"−1.5 to 0 eV": 0.79, "−0.3 to 0 eV": 0.88, "0 to 0.3 eV": 0.41, "0 to 1.5 eV": 1.0}, "shares_at_the_fermi_level_percent": {"La 5d": 60, "Al 3p": 22, "La 4f": 7, "Ag 4d": 1, "the rest": 10}, "states_at_the_fermi_level_per_eV_per_atom_of_its_element": {"La 5d": 0.66, "La 4f": 0.074, "Ag 4d": 0.051, "Al 3p": 0.33}}, "structure": {"cell": {"a": 3.711, "c": 16.064}, "sites": [["La", "2g", 0, 0, 0.1281], ["La", "2g", 0, 0, 0.3754], ["Ag", "1c", 0.5, 0.5, 0], ["Al", "1d", 0.5, 0.5, 0.5], ["Al", "2h", 0.5, 0.5, 0.2477]], "relaxed_in": "r²SCAN", "starting_structure": "a calculated one from the Alexandria database"}, "ground_state": {"method": "r²SCAN", "program": "our DFT code", "energy_above_hull_meV_per_atom": 65, "magnetic_order": "none"}, "notes_on_the_results": {"notes": ["Within 1.5 eV of the Fermi level the density of states, per eV and atom and averaged over about 0.1 eV, is highest (1.62) at the upper end of that range. Within 1.5 eV of the Fermi level it is lowest (0.40) at +0.15 eV."]}, "run_times": {"this_property": ["Our DFT code, r²SCAN single point with density of states (8 atoms, 300 k-points, 1,296-point k-mesh for the density of states): 16 s on 16 vCPUs (AMD EPYC)."]}}